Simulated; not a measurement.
{"formula": "Li2SbSe3", "space_group": "C2/m", "property": "Mössbauer parameters", "of": {"nucleus": "121Sb"}, "method": {"name": "r²SCAN", "program": "dft", "known_error": "In our tests its isomer shifts missed 16 measured ones by 0.5 mm/s on average, and its quadrupole couplings missed 83 measured ones of various elements, three of them Sb's, by 10% in the median."}, "notes": ["The parameters are for atoms at rest. Velocities are for the γ ray of 37.13 keV. The coupling is eQVzz, for the ground level's tabulated quadrupole moment Q of −543 mb (Stone, IAEA, INDC(NDS)-0833, 2021).", "The isomer shift is against InSb, from the density at the nucleus by a straight line that is fitted to the measured shifts of 16 sites. In our tests that line put InSb itself at +0.47 mm/s, and not at zero. How well it ranks similar crystals hasn't been tested.", "Spin–orbit coupling is left out, which can move the gradients at and beside Sb. In our tests it moved some heavy elements' by next to nothing, and Bi's in Bi₂Se₃ by over half."], "values": {"sites": {"Sb": {"isomer_shift_mm_per_s": -3.98, "quadrupole_coupling_mm_per_s": -0.45, "Vzz_1e21_V_per_m2": 1.02, "asymmetry": 0.22, "Vzz_axis": "at 42° to its shortest bond (to Se)"}}}, "structure": {"cell": {"a": 6.754, "b": 11.72, "c": 6.865, "beta": 109.16}, "sites": [["Li", "2a", 0, 0, 0], ["Li", "2d", 0, 0.5, 0.5], ["Li", "4g", 0, 0.3137, 0], ["Sb", "4h", 0, 0.1651, 0.5], ["Se", "4i", 0.2446, 0, 0.7578], ["Se", "8j", 0.2482, 0.3326, 0.7461]], "relaxed_in": "r²SCAN", "starting_structure": "a calculated one from the Alexandria database"}, "ground_state": {"method": "r²SCAN", "program": "dft", "energy_above_hull_meV_per_atom": 33, "magnetic_order": "none"}, "notes_on_the_results": {"notes": ["By Löwdin's projections, Sb's valence shell holds 1.74 s and 2.46 p electrons, of which the p orbital along the axis of Vzz holds 0.81 electrons, and the two across it 0.82 each on average. These counts move charge from anions to cations, so they compare only between sites with like neighbours, and to about 0.03 electron. In our tests an imbalance of under 0.2 electron followed the gradient poorly. In a few test crystals an s electron was worth about −19 mm/s of shift, and a p electron +1."]}, "run_times": {"this_property": ["r²SCAN single point with electric field gradients, 2 runs (12 atoms): 17 s (360 k-points) and 21 s (768 k-points) on 16 vCPUs (Intel Xeon).", "r²SCAN single point (12 atoms, 360 k-points): 21 s on 16 vCPUs (Intel Xeon).", "Together these used 16 vCPU-minutes."]}}